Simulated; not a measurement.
{"formula": "Y5SbAs4", "space_group": "I4/m", "property": "optical response and colour of a metal", "method": {"name": "r²SCAN+rVV10", "program": "dft", "known_error": "In our tests on 21 metals, its reflectance near 633 nm missed the measured one by 4 percentage points in the median, but by 19 to 28 in copper, TiN and AuAl₂, and in an earlier test by 38 in VN."}, "notes": ["The spectrum is that of independent particles, without local fields or spin–orbit coupling. The free electrons' damping isn't calculated, but taken as 0.1 eV. The transitions between bands are smeared by 0.1 eV, and their lifetimes, which would smooth peaks and dips, are left out.", "A reflectance is a flat surface's at normal incidence, and the colour is that of its mirror reflection in daylight. They and ε are means over polarisations. The film is free-standing and has that mean ε, and the sunlight is AM1.5G. The sphere is far smaller than the wavelength, and a value for a range is a mean over photon energy.", "The lowest plasmon is taken as the first energy at which ε₁ rises through zero with an ε₂ under 2, or under 5 if that zero is sharp. The strongest peak of energy loss can lie far higher. Over 8 eV ε₁ often grazes zero, so the plasmon can be many eV wide, and another zero could have counted. Its energy hasn't been tested against measurement."], "values": {"unscreened_plasma_energy_of_free_electrons_eV": 1.97, "polarisation_of_plasmon_and_onset": "none, as they are those of the mean ε", "lowest_plasmon_eV": 16.14, "interband_onset_eV": null, "reflectance_percent": {"450 nm": 36, "550 nm": 36, "633 nm": 37, "650 nm": 38}, "permittivity_at_633_nm": {"ε1": 8.2, "ε2": 11}, "interband_ε2": {"0.5 eV": 1.5, "0.75 eV": 1.1, "1 eV": 6.1, "1.25 eV": 11, "1.5 eV": 13, "2 eV": 10, "3 eV": 9.9, "5 eV": 9.3}, "colour_CIELAB": {"L*": 67, "a*": 1, "b*": 0, "C*": 1}, "sunlight_absorbed_by_an_opaque_piece_percent": 62, "daylight_through_a_10_nm_film_percent": 39, "width_of_hyperbolic_range_eV": 0.0, "absorption_of_a_small_sphere_in_water_um2_per_um3": {"400 to 700 nm": 12, "700 to 1350 nm": 4.1}, "mean_interband_ε2_from_800_to_2500_nm": 6.8}, "structure": {"cell": {"a": 9.296, "c": 5.895}, "sites": [["Y", "2a", 0, 0, 0], ["Y", "8h", 0.1905, 0.3964, 0], ["Sb", "2b", 0, 0, 0.5], ["As", "8h", 0.1025, 0.6999, 0]], "relaxed_in": "r²SCAN+rVV10", "starting_structure": "a calculated one from the Alexandria database"}, "ground_state": {"method": "r²SCAN+rVV10", "program": "dft", "energy_above_hull_meV_per_atom": 26, "magnetic_order": "none"}, "notes_on_the_results": {"notes": ["The mean ε₁ first rises through zero at 0.50 eV, but with an ε₂ of 4.4 that is too damped to count as a plasmon. With such a loss a zero counts only if its width is under a fifth of its energy, and this one's width is 0.13 eV, which depends on the assumed damping. The lowest zero that is sharp, or has little loss, is the plasmon at 16.14 eV.", "Up to 8 eV, the mean ε₂ of the transitions between bands has local peaks of 14 at 1.4 eV and 8.2 at 7.6 eV. It is already over 1 at 0.3 eV, the lowest energy that is looked at, so no onset is given. A clear window, in which it stays under 1 just above the plasmon, is looked for only where the plasmon lies under 5 eV.", "The absorption of a small sphere of it in water has no strong, clear peak between 0.5 and 5 eV, but rises to 44 μm² per μm³ by 5 eV. The sphere's plasmon needs ε₁ near −3.5 and a small ε₂."]}, "run_times": {"this_property": ["r²SCAN+rVV10 single point with independent-particle optics (10 atoms, 256 k-points, 128-point k-mesh for the optics, 162 bands, k·p interpolation between the k-points): 1.8 min on 4 vCPUs (AMD EPYC)."]}}